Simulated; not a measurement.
{"formula": "InAl3P4", "space_group": "P-43m", "property": "a dopant's or impurity's charge states, levels and formation energy", "of": {"defect": "Bi on Al's site"}, "series": ["Guests on Al's site in InAl3P4 (P-43m)", "Bi on Al's site in different crystals"], "results": {"r²SCAN": {"method": {"name": "r²SCAN supercell at one k-point, searched from several starting structures in PBEsol, corrected for its size, and set against HSE06's band edges, with the energies of the states that are stable or nearly so from a larger supercell of 96 atoms", "program": "VASP 6.6.1 for the supercells and the alignment of the band edges, and our DFT code for the host's permittivities, gap in HSE06 and competing phases, with our own scripts for the search, the relaxations and the size correction", "known_error": "As it's run here, against 16 measured levels of s and p elements on a site (12 in Si or Ge), this method was 0.09 eV off on average, or 7% of the gap (34% at worst), where guessing mid-gap is 31% off. That passed our mark. It gave no value for 2 more. The tests of the method as it's run here weren't blind: the calculation, and our rules for which values count, were refined after results on those cases had been seen, though nothing was fitted to them. Formation energies were checked only for 8 interstitial 3d metals in Si, and were 0.43 eV (16%) from measured ones on average, and mostly too low.", "formation_energies": "They are VASP's, all raised by 0.01 eV, which is our DFT code's difference from it on single points at a charge of 0, each with its own elements. That is because VASP's PAW files here are lighter."}, "values": {"host_band_gap_in_HSE06_eV": 2.4, "stable_charges": [2, 1, 0], "transition_levels": [{"charges": "+2/+1", "above_valence_band_eV": 0.54, "below_conduction_band_eV": 1.87}, {"charges": "+1/0", "above_valence_band_eV": 1.16, "below_conduction_band_eV": 1.24}], "formation_energy_with_fermi_level_at_valence_band_top_eV": {"+2": -0.07, "+1": 0.47, "0": 1.63, "-1": 4.21, "-2": 6.84}, "formation_energy_with_fermi_level_in_mid_gap_eV": 1.63, "growth_for_these_energies": {"favours_the_defect": "most", "chemical_potentials_from_elements_at_0_K_eV": {"Bi": 0.0, "Al": -1.49}, "in_equilibrium_with": ["the phases into which the crystal would decompose, in its place", "elemental Bi", "elemental P", "solid AlP from the Materials Project"]}, "unpaired_electrons": {"+2": 0, "+1": 1, "0": 0}}, "bader_charges": {"method": "Bader's partition of r²SCAN's density in our DFT code, on VASP's structures and spins, in units of e. They are usually much smaller than formal charges.", "by_the_cell's_charge": {"+2": {"guest": 0.82, "atom_that_it_replaces": 2.2, "nearest_neighbours": [{"element": "P", "count": 4, "mean_charge": -1.3, "in_the_perfect_crystal": -1.89}]}, "+1": {"guest": 0.84, "atom_that_it_replaces": 2.2, "nearest_neighbours": [{"element": "P", "count": 4, "mean_charge": -1.44, "in_the_perfect_crystal": -1.89}]}, "0": {"guest": 0.86, "atom_that_it_replaces": 2.2, "nearest_neighbours": [{"element": "P", "count": 4, "mean_charge": -1.57, "in_the_perfect_crystal": -1.89}]}}}, "second_code": {"method": "Our DFT code repeated the stable states in r²SCAN as single points on VASP's structures and spins, with its own PAW files and its own energies of the elements. It then searched each for a lower electronic state, with the spin free and the atoms held. The structures, the band edges, any change in a larger supercell and any hydrogen-like estimate are taken from the first calculation, so those aren't checked.", "levels_above_valence_band": {"(+2/+1)": {"VASP_eV": 0.54, "dft_eV": 0.57, "difference_as_percent_of_the_gap": 1.3}, "(+1/0)": {"VASP_eV": 1.16, "dft_eV": 1.17, "difference_as_percent_of_the_gap": 0.3}}, "formation_energy_from_the_elements_in_mid_gap": {"VASP_eV": 3.12, "dft_eV": 3.12, "difference_as_percent": 0.2}, "search_by_charge": {"+2": "It found no state more than 0.05 eV lower.", "+1": "It found no state more than 0.05 eV lower.", "0": "It found no state more than 0.05 eV lower."}}, "g0w0": {"method": "Our DFT code ran G₀W₀ from r²SCAN, without spin–orbit coupling, on the host's own cell, with a k-mesh of 3×3×3, and on the defect's closed shells, with the supercell's 48 sites and one k-point. A closed shell's quasiparticle gives the level with the atoms held, and our own code corrects that for the cell's size, taking its charge as a point. VASP's energy of the relaxation that follows is added where an electron leaves, and subtracted where one arrives. A level that takes several electrons at once is the mean of its steps. These levels weren't converged in the cell's size or checked against measurements, and a d or f level can depend strongly on the functional from which G₀W₀ starts.", "host's_gap_eV": 2.68, "levels": {"(+2/+1)": {"r²SCAN's_level_as_percent_of_HSE06's_gap": 22, "G₀W₀'s_level_above_its_valence_band_eV": 0.66, "as_percent_of_its_gap": 25, "steps": [{"from_charge": 2, "to_charge": 1, "G₀W₀'s_level_with_the_atoms_held_eV": 0.85, "r²SCAN's_relaxation_energy_eV": 0.2, "change_in_a_larger_supercell_eV": 0.01}]}, "(+1/0)": {"r²SCAN's_level_as_percent_of_HSE06's_gap": 48, "G₀W₀'s_level_above_its_valence_band_eV": 1.22, "as_percent_of_its_gap": 46, "steps": [{"from_charge": 0, "to_charge": 1, "G₀W₀'s_level_with_the_atoms_held_eV": 1.05, "r²SCAN's_relaxation_energy_eV": 0.14, "change_in_a_larger_supercell_eV": 0.03}]}}}}, "HSE06": {"method": {"name": "HSE06 supercell at one k-point, with the atoms relaxed from where r²SCAN left them after a search in PBEsol, and corrected for its size, with r²SCAN's changes of energy in a larger supercell of 96 atoms", "program": "Our DFT code, after the semilocal runs in VASP 6.6.1, with our own scripts for the search, the relaxations and the size correction", "known_error": "As it's run here, against 18 measured levels of s and p elements on a site (13 in Si or Ge), this method was 0.08 eV off on average, or 9% of the gap (36% at worst), and mostly too high, where guessing mid-gap is 32% off. That passed our mark. The tests of the method as it's run here weren't blind: the calculation, and our rules for which values count, were refined after results on those cases had been seen, though nothing was fitted to them."}, "values": {"host_band_gap_eV": 2.4, "stable_charges": [2, 1, 0], "transition_levels": [{"charges": "+2/+1", "above_valence_band_eV": 0.61, "below_conduction_band_eV": 1.79}, {"charges": "+1/0", "above_valence_band_eV": 1.15, "below_conduction_band_eV": 1.25}]}}, "DD-RSH-CAM": {"method": {"name": "DD-RSH-CAM supercell at one k-point, with the atoms relaxed from where r²SCAN left them after a search in PBEsol, and corrected for its size, with r²SCAN's changes of energy in a larger supercell of 96 atoms", "program": "Our DFT code, after the semilocal runs in VASP 6.6.1, with our own scripts for the search, the relaxations and the size correction", "known_error": "As it's run here, against 16 measured levels of s and p elements on a site (13 in Si or Ge), this method was 0.10 eV off on average, or 10% of the gap (42% at worst), and mostly too high, where guessing mid-gap is 31% off. That passed our mark. It gave no value for 2 more. The tests of the method as it's run here weren't blind: the calculation, and our rules for which values count, were refined after results on those cases had been seen, though nothing was fitted to them."}, "values": {"host_band_gap_eV": 2.55, "stable_charges": [2, 1, 0], "transition_levels": [{"charges": "+2/+1", "above_valence_band_eV": 0.74, "below_conduction_band_eV": 1.81}, {"charges": "+1/0", "above_valence_band_eV": 1.28, "below_conduction_band_eV": 1.27}], "capture_of_a_carrier": {"charge_before": 0, "captures": "hole", "zero_phonon_line_eV": 1.28, "relaxation_energy_eV": 0.17, "mean_phonon_energy_meV": 39, "huang_rhys_factor": 4.3, "classical_barrier_to_nonradiative_capture_eV": 1.82, "emission_peak_if_radiative_eV": 1.11, "emission_width_at_300_K_eV": 0.24}}}}, "formation_energy_from_the_elements_in_mid_gap": {"about": "The guest comes from its element at 0 K, and any atom that it replaces returns to its own, so no compound limits their chemical potentials. The Fermi level is in the middle of HSE06's gap, and each method has its own lowest charge there. The elements have r²SCAN's structures and magnetic orders in each method, but for weak moments and moves worth under 0.05 eV, and any change that r²SCAN found in a larger supercell is added in each. Unless it's noted otherwise, the r²SCAN and rev-vdW-DF2 values are VASP's, shifted by our DFT code's difference from it on single points in r²SCAN. The HSE06 value comes from the same code and supercells as its levels, with no dispersion forces. The rev-vdW-DF2 value comes from single points in VASP on r²SCAN's structures and spins, at each charge within 0.5 eV of the lowest in r²SCAN. HSE06's and rev-vdW-DF2's formation energies haven't been checked against measurements.", "r²SCAN": {"program": "VASP, shifted towards our DFT code", "charge": 0, "energy_eV": 3.12}, "HSE06": {"program": "our DFT code", "charge": 0, "energy_eV": 3.19, "by_charge_with_fermi_level_at_valence_band_top_eV": {"+2": 1.42, "+1": 2.03, "0": 3.19}}, "rev-vdW-DF2": {"program": "VASP, shifted towards our DFT code", "charge": 0, "energy_eV": 2.96}, "agreement": {"on_the_sign": "they agree", "spread_eV": 0.23, "spread_as_percent_of_the_mean_size": 7}}, "explaining_quantities": {"about": "These are for the first supercell, and the charges that came out stable, except those whose energy is only an estimate. Each functional relaxes from the last one's structure, and stops once it's predicted to gain under 8 meV more (16 in r²SCAN, after its first step), so distances may be a few hundredths of an Å off its own minimum, or still the last one's. One k-point can split bonds that should be equal, by as much as 6% for a soft centre in a narrow gap, and so a splitting of that size doesn't show a real distortion. A guest's move off its site may be false too. Orbitals are Kohn–Sham ones at the supercell's one k-point, which misses the band edges, and count from that functional's own valence-band top with no correction for the cell's charge, so they aren't transition levels. The nearest atoms needn't all be bonded.", "host_band_edges_on_r²SCAN's_structure_with_the_mean_potentials_aligned": {"r²SCAN": {"valence_band_top_eV": 0.0, "conduction_band_bottom_eV": 2.06}, "HSE06": {"valence_band_top_eV": -0.28, "conduction_band_bottom_eV": 2.12}}, "host_static_permittivity_in_r²SCAN_principal_values": [10.2, 10.2, 10.2], "r²SCAN": {"moments_and_shares": "within VASP's atomic spheres", "nearest_atoms_of_the_replaced_atom_Å": {"P": [2.38, 2.38, 2.38, 2.38]}, "by_charge": {"+2": {"no_atom_moved_in_this_functional": true, "nearest_atoms_Å": {"P": [2.61, 2.61, 2.61, 2.61]}, "guest_off_its_site_Å": 0.01, "largest_move_of_a_host_atom_Å": 0.24, "the_cell's_moment_μB": 0, "highest_filled_orbital": {"eV": -0.57, "percent_on_the_guest": 1}, "lowest_empty_orbital": {"eV": 0.75, "percent_on_the_guest": 21}}, "+1": {"no_atom_moved_in_this_functional": true, "nearest_atoms_Å": {"P": [2.67, 2.68, 2.67, 2.68]}, "guest_off_its_site_Å": 0.0, "largest_move_of_a_host_atom_Å": 0.3, "the_cell's_moment_μB": 1, "moment_on_the_guest_μB": -0.01, "highest_filled_orbital": {"eV": 0.6, "percent_on_the_guest": 20}, "lowest_empty_orbital": {"eV": 1.09, "percent_on_the_guest": 20}}, "0": {"no_atom_moved_in_this_functional": true, "nearest_atoms_Å": {"P": [2.72, 2.72, 2.73, 2.73]}, "guest_off_its_site_Å": 0.04, "largest_move_of_a_host_atom_Å": 0.36, "the_cell's_moment_μB": 0, "highest_filled_orbital": {"eV": 0.94, "percent_on_the_guest": 19}, "lowest_empty_orbital": {"eV": 2.22, "percent_on_the_guest": 30}}}}, "HSE06": {"moments_and_shares": "Hirshfeld's and Voronoi's, in our DFT code", "nearest_atoms_of_the_replaced_atom_Å": {"P": [2.38, 2.38, 2.38, 2.39]}, "by_charge": {"+2": {"nearest_atoms_Å": {"P": [2.57, 2.57, 2.58, 2.58]}, "guest_off_its_site_Å": 0.0, "largest_move_of_a_host_atom_Å": 0.19, "the_cell's_moment_μB": 0, "highest_filled_orbital": {"eV": -0.61, "percent_on_the_guest": 0}, "lowest_empty_orbital": {"eV": 1.33, "percent_on_the_guest": 13}}, "+1": {"nearest_atoms_Å": {"P": [2.65, 2.65, 2.65, 2.65]}, "guest_off_its_site_Å": 0.0, "largest_move_of_a_host_atom_Å": 0.27, "the_cell's_moment_μB": 1, "moment_on_the_guest_μB": 0.06, "highest_filled_orbital": {"eV": 0.76, "percent_on_the_guest": 12}, "lowest_empty_orbital": {"eV": 1.53, "percent_on_the_guest": 11}}, "0": {"nearest_atoms_Å": {"P": [2.7, 2.72, 2.72, 2.72]}, "guest_off_its_site_Å": 0.01, "largest_move_of_a_host_atom_Å": 0.35, "the_cell's_moment_μB": 0, "highest_filled_orbital": {"eV": 1.03, "percent_on_the_guest": 11}, "lowest_empty_orbital": {"eV": 2.58, "percent_on_the_guest": 11}}}}, "DD-RSH-CAM": {"moments_and_shares": "Hirshfeld's and Voronoi's, in our DFT code", "nearest_atoms_of_the_replaced_atom_Å": {"P": [2.38, 2.38, 2.38, 2.38]}, "by_charge": {"+2": {"nearest_atoms_Å": {"P": [2.58, 2.57, 2.58, 2.58]}, "guest_off_its_site_Å": 0.0, "largest_move_of_a_host_atom_Å": 0.2, "the_cell's_moment_μB": 0, "highest_filled_orbital": {"eV": -0.61, "percent_on_the_guest": 0}, "lowest_empty_orbital": {"eV": 1.55, "percent_on_the_guest": 12}}, "+1": {"nearest_atoms_Å": {"P": [2.65, 2.65, 2.66, 2.66]}, "guest_off_its_site_Å": 0.0, "largest_move_of_a_host_atom_Å": 0.28, "the_cell's_moment_μB": 1, "moment_on_the_guest_μB": 0.07, "highest_filled_orbital": {"eV": 0.78, "percent_on_the_guest": 11}, "lowest_empty_orbital": {"eV": 1.75, "percent_on_the_guest": 11}}, "0": {"no_atom_moved_in_this_functional": true, "nearest_atoms_Å": {"P": [2.72, 2.72, 2.73, 2.73]}, "guest_off_its_site_Å": 0.04, "largest_move_of_a_host_atom_Å": 0.36, "the_cell's_moment_μB": 0, "highest_filled_orbital": {"eV": 1.05, "percent_on_the_guest": 10}, "lowest_empty_orbital": {"eV": 2.74, "percent_on_the_guest": 11}}}}}, "structure": {"host": {"relaxed_in": "r²SCAN", "relaxed_by": "our DFT code", "cell": {"a": 5.579}, "sites": [["In", "1a", 0, 0, 0], ["Al", "3c", 0, 0.5, 0.5], ["P", "4e", 0.261, 0.261, 0.261]], "starting_structure": "an ordered model of a disordered alloy, made by putting other elements into a structure from the Materials Project or the Crystallography Open Database and relaxing it with the learned potential PET-OMat"}, "defect_in_r²SCAN": {"supercell_vectors_Å": [[-5.579, -5.579, 5.579], [-5.579, 5.579, 5.579], [-5.579, 0.0, -11.159]], "the_16_nearest_atoms_from_the_guest_by_charge_Å": {"+2": [["P", 1.58, 1.47, 1.47], ["P", -1.58, 1.47, -1.47], ["P", 1.58, -1.47, -1.48], ["P", -1.58, -1.46, 1.48], ["Al", 2.84, -2.83, 0.06], ["Al", -2.84, -2.83, -0.06], ["Al", 2.84, 0.06, -2.84], ["Al", -2.84, 0.06, 2.84], ["In", -0.07, -2.84, -2.86], ["In", 0.06, -2.84, 2.86], ["Al", -2.85, -0.04, -2.85], ["Al", 2.85, -0.04, 2.85], ["Al", 2.85, 2.86, -0.03], ["Al", -2.86, 2.85, 0.04], ["In", -0.04, 2.87, 2.86], ["In", 0.03, 2.87, -2.86]], "+1": [["P", 1.63, 1.5, 1.49], ["P", 1.62, -1.51, -1.5], ["P", -1.63, 1.5, -1.5], ["P", -1.63, -1.51, 1.49], ["Al", -2.85, 0.03, 2.83], ["Al", 2.85, 0.03, -2.83], ["In", 0.04, -2.84, 2.84], ["In", -0.05, -2.84, -2.85], ["Al", 2.86, -2.84, 0.02], ["In", -0.02, 2.86, 2.84], ["Al", -2.86, -2.84, -0.03], ["Al", 2.86, -0.02, 2.84], ["In", 0.02, 2.86, -2.85], ["Al", -2.86, 2.85, 0.01], ["Al", -2.86, -0.02, -2.85], ["Al", 2.86, 2.85, -0.02]], "0": [["P", 1.66, -1.53, -1.51], ["P", -1.66, 1.51, -1.55], ["P", -1.66, -1.57, 1.49], ["P", 1.71, 1.51, 1.5], ["In", 0.02, 2.83, 2.81], ["Al", -2.84, -0.02, 2.8], ["In", 0.04, -2.85, 2.81], ["In", 0.04, 2.82, -2.85], ["Al", -2.84, 2.84, -0.02], ["Al", 2.87, -0.02, -2.83], ["In", 0.0, -2.85, -2.86], ["Al", -2.84, -0.02, -2.87], ["Al", 2.89, -0.01, 2.82], ["Al", -2.86, -2.87, -0.03], ["Al", 2.89, 2.85, -0.02], ["Al", 2.89, -2.86, -0.02]]}}}, "notes": {"on all the methods": ["Charges from +2 to −2 were calculated, in a supercell of 48 atoms whose images lie 9.7 Å apart. There, at one mean-value k-point, away from Γ, VASP relaxed 47 defect structures with PBEsol, and then, with r²SCAN, the best at each charge that the defect held. A relaxation stops, often at its first step in the second functional, once it is predicted to gain under 4 meV more in the first or 8 meV in the second (16 after its first step), and that gain is counted. One that runs out of steps may have up to 50 meV left. The size correction (after Kumagai and Oba) uses a static permittivity of 10.2. Of the structures in PBEsol, 28 began from random distortions, at charges of +2, +1, 0, −1 and −2. Where PBEsol left other forms near the best there, the lowest few were relaxed in r²SCAN too. Last, three in PBEsol began from the best structure of a nearby charge. That stage found no clearly lower state that is counted.", "Spin–orbit coupling is left out, and could move a level in the 6p shell of Bi by half an eV or more, though hardly one in its 6s shell.", "Only the nearest neighbours are listed, so longer bonds may be left out.", "Every value leaves out spin–orbit coupling, which in r²SCAN narrows the host's gap by 0.04 eV (2%).", "The host was relaxed with its symmetry kept. On a coarser k-mesh that both codes took, VASP's gap with the supercell's PAW files differs from our DFT code's in HSE06 by +0.001 eV (+0.1%), and in DD-RSH-CAM by +0.004 eV (+0.1%).", "DD-RSH-CAM's share of exact exchange comes from the electronic permittivity in r²SCAN, and wasn't made self-consistent. Fitted to the screening in the random-phase approximation on r²SCAN's bands, its inverse range is 1.23 Å⁻¹.", "The search can still miss a lower structure. In 91 settled defects of a random sample, twelve further random starting structures at each charge that they held lowered the least energy at some Fermi level by over 0.1 eV in 11, in r²SCAN's first supercell. The median of those falls was 0.4 eV (17% of the gap), and the largest 1.9 eV. Counting unstable charges too, 27 of 424 states fell by over 0.1 eV. This record's values include no such further random structures.", "To scale any error here, 0.1 eV is 4.2% of this crystal's gap in HSE06. The tests and other runs of ours that the methods' notes cite mostly used earlier builds of the programs."], "on r²SCAN": ["Aligned by the mean electrostatic potential, HSE06's valence-band top lies 0.28 eV below r²SCAN's, and its conduction-band bottom 0.06 eV above r²SCAN's, whose gap is 2.06 eV with the supercell's settings. Unless it is said below, a deep level stays put while those edges move, so its depth changes by that edge's shift.", "With r²SCAN, VASP also relaxed the states that are stable or nearly so in a larger supercell, of 96 atoms whose images lie 13.7 Å apart, and corrected them likewise. That changed their energies by −0.06 eV at +2, −0.05 eV at +1, −0.02 eV at 0 and −0.01 eV at −1. The results include those changes, while the structures and the relaxation that follows a capture are the first cell's. Any other charge takes the change of the nearest one that was repeated. Counting from the valence-band top, the first cell alone gave (+2/+1) at 0.52 eV; (+1/0) at 1.13 eV.", "No negative state was found to be stable in the gap (though the crossing (0/−1) lies only 0.18 eV inside the conduction band).", "At a charge of +2, it has 4 P at 2.61 Å, where Al had 4 P at 2.38 Å. At a charge of +1, with one unpaired electron and 80% of the atoms' spin on four P, it has 4 P at 2.67 Å, where Al had 4 P at 2.38 Å. At a charge of 0, it has 4 P at 2.72 Å, where Al had 4 P at 2.38 Å.", "At a charge of −2 it or the atoms near it can rearrange, but the best such structure that was found misses being stable by 0.41 eV where it comes nearest: it has 4 P at 2.68 to 3.19 Å, where Al had 4 P at 2.38 Å, and lies 0.7 Å off the site.", "These energies put the crystal 12 meV per atom above its competing phases of other formulas, which is within the functional's error, so it is taken as level with them, which narrows the chemical potentials' range or fixes them.", "Of that relaxation, 0.05 eV is the correction for the cell's size, mostly for the ions' polarisation beyond it. The motion and its forces are only those within the cell. By the forces that set off that motion, the phonons' mean energy is 42 meV, and so the Huang–Rhys factor is 4.3. That makes the band 0.21 eV wide at half its height in the cold, and 0.25 eV at 300 K. The two states' parabolas cross 1.5 eV up, which is the classical barrier to capture without light. Any error in HSE06's gap passes into these energies. Stiff modes rule the phonons' mean energy, so the Huang–Rhys factor is a lower bound. In our tests of an earlier version of this method in GaN, emission peaks were 0.15 to 0.9 eV too low, or 4 to 26% of its gap.", "With the Fermi level less than 0.04 eV above the valence-band top its energy is below zero, so it would form until it had pushed the Fermi level back.", "HSE06 often makes so wide a gap too narrow, by a few tenths of an eV or, in the widest, by over 2 eV, so levels may lie further from one edge or both than is given, and one just inside the true gap may be missed. The edges' error also passes into the formation energies of charged states, and of those with a shallow or localised carrier.", "The chemical potentials rest on energies at 0 K in r²SCAN, by our DFT code, of the elements, the host and any competing phases, each relaxed within its symmetry and searched for lower magnetic states in small cells. Those phases were picked from lists of known and predicted crystals by earlier calculations and learned potentials' estimates, so one may have been missed. Unmeasured cells that seem to be only the host with a little of the guest weren't counted."], "on HSE06": ["Our DFT code then relaxed the perfect cell and five of the defect's structures in HSE06, on the same lattice. The perfect cell's atoms moved by up to 0.01 Å, which gained 0.00 eV, and the defect's structures were given the same moves beforehand. The valence-band top and the gap of 2.40 eV are HSE06's by our DFT code for the crystal's own cell, whose atoms were relaxed likewise, but on a k-mesh and with its symmetry kept. That hardly changed the gap.", "At each structure's end our DFT code searched for a lower electronic state, with the net spin free. The atoms were held in that search, so it can miss a state that is lower only once they have moved. For the states that count it found none more than 0.03 eV lower.", "With r²SCAN, VASP also relaxed the states that are stable or nearly so in a larger supercell, of 96 atoms whose images lie 13.7 Å apart, and corrected them likewise. That changed their energies by −0.06 eV at +2, −0.05 eV at +1, −0.02 eV at 0 and −0.01 eV at −1. HSE06 wasn't run in that cell, and its energies at those charges are given the same changes. Any other charge takes the change of the nearest one that was repeated.", "No negative state was found to be stable in the gap (though the crossing (0/−1) lies only 0.15 eV inside the conduction band).", "Counting from the valence-band top, the study from r²SCAN's energies, in the same gap, has (+2/+1) at 0.54 eV; (+1/0) at 1.16 eV.", "At a charge of +2, it has 4 P at 2.57 Å, where Al had 4 P at 2.38 Å. At a charge of +1, with one unpaired electron and 65% of the atoms' spin on four P, it has 4 P at 2.65 Å, where Al had 4 P at 2.38 Å. At a charge of 0, it has 4 P at 2.71 Å, where Al had 4 P at 2.38 Å.", "At a charge of −2 it can rearrange, but the best such structure that was found misses being stable by 0.32 eV where it comes nearest: it has 4 P at 2.67 to 3.19 Å, where Al had 4 P at 2.38 Å, and lies 0.7 Å off the site.", "The defect's own relaxation in HSE06 gained 0.01 eV at +2, 0.00 eV at +1, 0.00 eV at 0, 0.01 eV at −1 and 0.01 eV at −2.", "Of that relaxation, 0.05 eV is the correction for the cell's size, mostly for the ions' polarisation beyond it. The motion and its forces are only those within the cell. By the forces that set off that motion, the phonons' mean energy is 42 meV, and so the Huang–Rhys factor is 4.7. That makes the band 0.22 eV wide at half its height in the cold, and 0.26 eV at 300 K. The two states' parabolas cross 1.4 eV up, which is the classical barrier to capture without light. Any error in HSE06's gap passes into these energies. Stiff modes rule the phonons' mean energy, so the Huang–Rhys factor is a lower bound. This hybrid's light, as it's calculated here, wasn't checked against measurement.", "HSE06 often makes so wide a gap too narrow, by a few tenths of an eV or, in the widest, by over 2 eV, so levels may lie further from one edge or both than is given, and one just inside the true gap may be missed."], "on DD-RSH-CAM": ["Our DFT code then relaxed the perfect cell and five of the defect's structures in DD-RSH-CAM, on the same lattice. The perfect cell's atoms hardly moved. The valence-band top and the gap of 2.55 eV are DD-RSH-CAM's by our DFT code for the crystal's own cell, whose atoms were relaxed likewise, but on a k-mesh and with its symmetry kept. That hardly changed the gap. DD-RSH-CAM's share of exact exchange falls from 100% at short range to 13% at long range, which is the inverse of the crystal's electronic permittivity, and is half way between at 0.4 Å.", "At each structure's end our DFT code searched for a lower electronic state, with the net spin free. The atoms were held in that search, so it can miss a state that is lower only once they have moved. For the states that count it found none more than 0.03 eV lower.", "With r²SCAN, VASP also relaxed the states that are stable or nearly so in a larger supercell, of 96 atoms whose images lie 13.7 Å apart, and corrected them likewise. That changed their energies by −0.06 eV at +2, −0.05 eV at +1, −0.02 eV at 0 and −0.01 eV at −1. DD-RSH-CAM wasn't run in that cell, and its energies at those charges are given the same changes. Any other charge takes the change of the nearest one that was repeated.", "As the Fermi level rises through the gap, the defect's charge goes from +2 to +1, then 0. (+2/+1) lies 0.74 eV above the valence-band top and 1.81 eV below the conduction-band bottom. (+1/0) lies 1.28 eV above the valence-band top and 1.27 eV below the conduction-band bottom. No negative state was found to be stable in the gap (though the crossing (0/−1) lies only 0.06 eV inside the conduction band).", "Counting from the valence-band top, the study from r²SCAN's energies, in HSE06's gap of 2.4 eV, has (+2/+1) at 0.54 eV; (+1/0) at 1.16 eV.", "At a charge of +2, it has 4 P at 2.58 Å, where Al had 4 P at 2.38 Å. At a charge of +1, with one unpaired electron and 65% of the atoms' spin on four P, it has 4 P at 2.66 Å, where Al had 4 P at 2.38 Å. At a charge of 0, it has 4 P at 2.72 Å, where Al had 4 P at 2.38 Å.", "At a charge of −2 it can rearrange, but the best such structure that was found misses being stable by 0.15 eV where it comes nearest: it has 4 P at 2.68 to 3.17 Å, where Al had 4 P at 2.38 Å, and lies 0.7 Å off the site.", "The defect's own relaxation in DD-RSH-CAM gained 0.01 eV at +2, 0.00 eV at +1, 0.00 eV at 0, 0.01 eV at −1 and 0.01 eV at −2.", "At a charge of 0 the defect can capture a hole from the valence-band top, which frees 1.28 eV. The atoms then move, by 1.3 amu^½ Å in mass-weighted distance, and give 0.17 eV to phonons, so the emission peaks at 1.11 eV. Of that relaxation, 0.05 eV is the correction for the cell's size, mostly for the ions' polarisation beyond it. The motion and its forces are only those within the cell. By the forces that set off that motion, the phonons' mean energy is 39 meV, and so the Huang–Rhys factor is 4.3. That makes the band 0.19 eV wide at half its height in the cold, and 0.24 eV at 300 K. The two states' parabolas cross 1.8 eV up, which is the classical barrier to capture without light. Any error in DD-RSH-CAM's gap passes into these energies. Stiff modes rule the phonons' mean energy, so the Huang–Rhys factor is a lower bound. This hybrid's light, as it's calculated here, wasn't checked against measurement."]}, "run_times": ["HSE06 single point, with a search for lower states, in our DFT code, 2 runs (48 atoms): 47 to 54 s each on 8 vCPUs (AMD EPYC).", "HSE06 relaxation, with a search for lower states, in our DFT code, 6 runs (48 atoms): 34 to 187 s each on 8 vCPUs (AMD EPYC, Intel Xeon).", "HSE06 band edges of the host in our DFT code, 2 runs (8 atoms): 5 to 9 s each on 16 vCPUs (AMD EPYC).", "HSE06 relaxation of the host's own cell in our DFT code (8 atoms): 13 s on 8 vCPUs (AMD EPYC).", "DD-RSH-CAM single point, with a search for lower states, in our DFT code, 2 runs (48 atoms): 67 to 116 s each on 8 vCPUs (AMD EPYC, Intel Xeon).", "DD-RSH-CAM relaxation, with a search for lower states, in our DFT code, 6 runs (48 atoms): 33 to 658 s each on 8 vCPUs (AMD EPYC, Intel Xeon).", "DD-RSH-CAM band edges of the host in our DFT code, 2 runs (8 atoms): 6 to 10 s each on 16 vCPUs (AMD EPYC).", "DD-RSH-CAM relaxation of the host's own cell in our DFT code (8 atoms): 36 s on 8 vCPUs (Intel Xeon).", "HSE06 single point of a reference in our DFT code, 2 runs (1 to 2 atoms): 11 to 16 s each on 8 vCPUs (AMD EPYC).", "r²SCAN single point, with a search for lower states, in our DFT code, 4 runs (48 atoms): 22 to 126 s each on 8 vCPUs (AMD EPYC, Intel Xeon).", "r²SCAN single point of a reference in our DFT code, 2 runs (1 to 2 atoms): 6 to 7 s each on 8 vCPUs (AMD EPYC, Intel Xeon).", "G₀W₀ of the host in our DFT code (8 atoms): 8 s on 16 vCPUs (Intel Xeon).", "G₀W₀ of a doped supercell in our DFT code, 2 runs (48 atoms): 33 to 34 s each on 16 vCPUs (AMD EPYC)."]}